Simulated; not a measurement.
{"formula": "ZnPdF6", "space_group": "R-3", "property": "point defect", "of": {"defect": "interstitial Zn"}, "method": {"name": "r²SCAN supercell at one k-point, searched from several starting structures in PBEsol, corrected for its size, and set against HSE06's band edges", "program": "VASP 6.6.1, with our DFT code for the band edges and the permittivity, and pydefect 0.10.1 for the correction"}, "notes": ["Charges from +2 to −2 were calculated, in a supercell of 64 atoms whose images lie 9.9 Å apart. There, at one mean-value k-point, away from Γ, VASP relaxed twelve defect structures with PBEsol, and then, with r²SCAN, the best at each charge that the defect held. A relaxation stops, often at its first step in the second functional, once it is predicted to gain under 4 meV more in the first or 8 meV in the second, and that gain is counted. One that runs out of steps may have up to 50 meV left. The size correction (after Kumagai and Oba) uses a static permittivity of 6.0 to 7.0 by axis.", "Each charge's spin was chosen at a k-point that splits degenerate levels, and in PBEsol unless another came close there, so a higher one may be the true one. Only its likeliest places were calculated, so a lower one may have been missed. Only the nearest neighbours are listed, so longer bonds may be left out.", "The remaining notes are on the crystal's structure and ground state.", "In our tests on compounds of Rh, Ir, Pd, Pt or Au with oxygen or a halogen, the gap in r²SCAN was typically 30 to 50% narrower than HSE06's, which may itself be too wide."], "caution": "Some of these results are doubtful; see the notes after them.", "values": {"stable_charges": null, "transition_levels": null, "formation_energy_with_fermi_level_at_valence_band_top_eV": null, "formation_energy_with_fermi_level_in_mid_gap_eV": null}, "structure": {"cell": {"a": 4.954, "c": 13.646}, "sites": [["Zn", "3a", 0, 0, 0], ["Pd", "3b", 0, 0, 0.5], ["F", "18f", 0.0102, 0.3594, 0.2485]], "relaxed_in": "r²SCAN", "starting_structure": "a measured one from the Crystallography Open Database"}, "ground_state": {"method": "r²SCAN", "program": "our DFT code", "energy_above_hull_meV_per_atom": 0, "magnetic_order": "none"}, "notes_on_the_results": {"notes": ["The band edges are HSE06's, by our DFT code, 3.9 eV apart. Aligned by the mean electrostatic potential, HSE06's valence-band top lies 1.31 eV below r²SCAN's, and its conduction-band bottom 0.46 eV above r²SCAN's, whose gap is 2.09 eV with the supercell's settings. Unless it is said below, a deep level stays put while those edges move, so its depth changes by that edge's shift.", "The defect's levels aren't settled, since at a charge of 0 a run didn't finish or didn't settle.", "The study goes on without counting those runs of the defect, so none of the numbers below is settled. As the Fermi level rises through the gap, the defect's charge goes from +2 to +1, then 0. (+2/+1) lies 2.03 eV above the valence-band top and 1.83 eV below the conduction-band bottom. (+1/0) lies 3.84 eV above the valence-band top and 0.03 eV below the conduction-band bottom. At a charge of 0 the electron has a wide orbital made of the band's own states, so that electron's energy is counted from the conduction-band bottom, and moves with it from r²SCAN to HSE06. But one of the defect's orbitals is on the border between those that move with their band edge and those that don't, which leaves its donor level (between 0.03 and 0.95 eV below the conduction-band bottom) and its acceptor level (between 3.16 and 3.87 eV above the valence-band top) unsettled.", "At a charge of +2, it has 6 F at 1.96 to 2.15 Å. At a charge of +1, with one unpaired electron and 70% of the atoms' spin on one Pd, it has 6 F at 1.97 to 2.11 Å. At a charge of 0, with two unpaired electrons and 69% of the atoms' spin on three Pd, it has 6 F at 1.95 to 2.09 Å.", "Formation energy, not settled: 1.22 eV with the Fermi level in mid-gap (−2.65 eV at the valence-band top and 3.22 eV at the conduction-band bottom), under the conditions of growth that favour the defect most, with a chemical potential, counted from the element at 0 K, of −4.76 eV for Zn, in equilibrium with solid ZnF₂ from the Materials Project and solid PdF₃ from our own calculations. Under the conditions that favour it least, it costs 1.25 eV more. Where the energy is below zero, the defect would form until it had moved the Fermi level.", "At a charge of +1 the defect can capture a hole from the valence-band top, which frees 2.03 eV. Its luminescence isn't settled, since its levels aren't, so these numbers are only for information. The atoms then move, by 2.3 amu^½ Å in mass-weighted distance, and give 0.81 eV to phonons, so the emission peaks at 1.22 eV. Of that relaxation, 0.14 eV is the correction for the cell's size, mostly for the ions' polarisation beyond it. The motion and its forces are only those within the cell. By the forces that set off that motion, the phonons' mean energy is 44 meV, and so the Huang–Rhys factor is 18. That makes the band 0.45 eV wide at half its height in the cold, and 0.54 eV at 300 K. The two states' parabolas cross 0.46 eV up, which is the classical barrier to capture without light. Any error in HSE06's gap passes into these energies.", "At a charge of 0 at least one starting structure didn't settle, or rearranged the whole cell, and is left out. This method has missed carriers that trap themselves on low-spin Co in its oxides, so it may miss one on Pd here, and a level near a band edge may in truth be deeper.", "These further numbers aren't settled. A state at a charge of −1 isn't counted, since a carrier is too loosely held for this method to be trusted on its energy. If it is counted, then by r²SCAN's own states, at +2, +1, 0 and −1, (+1/−1) lies 0.13 eV below the conduction-band bottom. A carrier in a wide orbital is counted from its band edge there, and moves with it from r²SCAN to HSE06. The energy of so spread an electron depends on the cell. At its one k-point, the perfect crystal's lowest empty level lies 0.07 eV above the conduction-band bottom."], "on_the_method": {"known_error": "This sort of defect wasn't checked systematically, but donors' levels deeper than 0.1 eV were 0.4 eV from measured ones on average, and anion vacancies' 0.6 eV; formation energies were 0.5 eV off for Schottky and Frenkel pairs, nearly all in halides, and a like calculation of neutral oxygen vacancies was 0.8 eV off."}}, "run_times": {"this_property": ["Our DFT code, r²SCAN single point (8 atoms, 100 k-points): 5 s on 4 vCPUs (AMD EPYC).", "Our DFT code, HSE06 single point with band energies (8 atoms, 100 k-points, bands at 1 k-point): 22 s on 16 vCPUs (AMD EPYC).", "Our DFT code, r²SCAN single point with band energies (8 atoms, 6×6×6 k-mesh, bands at 4 k-points): 6 s on 4 vCPUs (AMD EPYC).", "Our DFT code, r²SCAN DFPT Γ-point phonons, permittivity and Born charges with their ground state (8 atoms, 196 k-points, further k-points of its own for the field's response): 17 s on 16 vCPUs (AMD EPYC).", "pydefect, finite-size charge corrections, 14 runs: 2 to 3 s each on 4 vCPUs (AMD EPYC), summing to 34 s.", "Its runs, timed or not, include those on the perfect crystal, and any on an element, but not those behind its hull of competing phases."]}}